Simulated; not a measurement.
{"formula": "LiScGe2O6", "space_group": "P2_1/c", "property": "electric field gradients and quadrupole couplings", "method": {"name": "r²SCAN", "program": "dft", "known_error": "In our tests on 74 crystals, 83 quadrupole couplings of various elements lay typically 10% from the measured ones, and within 25% four times in five, though small ones can be far off."}, "notes": ["The gradients are for atoms at rest. Vzz is the tensor's principal value of largest size. A coupling is the size of eQVzz/h, for the isotope's tabulated quadrupole moment Q (Stone, IAEA, INDC(NDS)-0833, 2021). A site's number counts its element's sites in the structure's order.", "The remaining notes are on the crystal's structure and ground state.", "The gap in r²SCAN is typically 20 to 30% too narrow, by our tests."], "caution": "Some of these results are doubtful; see the notes after them.", "values": {"sites": {"Li": {"Vzz_1e21_V_per_m2": -0.112, "asymmetry": 0.69, "isotope": "7Li", "quadrupole_coupling_size_MHz": 0.108, "highest_NQR_line_MHz": 0.058}, "Sc": {"Vzz_1e21_V_per_m2": 1.55, "asymmetry": 0.41, "Vzz_axis": "at 77° to its shortest bond (to O)", "isotope": "45Sc", "quadrupole_coupling_size_MHz": 8.22, "highest_NQR_line_MHz": 1.73}, "Ge1": {"Vzz_1e21_V_per_m2": -7.29, "asymmetry": 0.38, "isotope": "73Ge", "quadrupole_coupling_size_MHz": 34.6, "highest_NQR_line_MHz": 5.69}, "Ge2": {"Vzz_1e21_V_per_m2": -5.81, "asymmetry": 0.26, "isotope": "73Ge", "quadrupole_coupling_size_MHz": 27.5, "highest_NQR_line_MHz": 4.57}, "O1": {"Vzz_1e21_V_per_m2": 11.4, "asymmetry": 0.8, "isotope": "17O", "quadrupole_coupling_size_MHz": 7.04, "highest_NQR_line_MHz": 1.92}, "O2": {"Vzz_1e21_V_per_m2": 9.65, "asymmetry": 0.15, "isotope": "17O", "quadrupole_coupling_size_MHz": 5.97, "highest_NQR_line_MHz": 1.78}, "O3": {"Vzz_1e21_V_per_m2": 8.62, "asymmetry": 0.16, "isotope": "17O", "quadrupole_coupling_size_MHz": 5.34, "highest_NQR_line_MHz": 1.59}, "O4": {"Vzz_1e21_V_per_m2": 9.01, "asymmetry": 0.23, "isotope": "17O", "quadrupole_coupling_size_MHz": 5.58, "highest_NQR_line_MHz": 1.66}, "O5": {"Vzz_1e21_V_per_m2": 10.8, "asymmetry": 0.82, "isotope": "17O", "quadrupole_coupling_size_MHz": 6.67, "highest_NQR_line_MHz": 1.82}, "O6": {"Vzz_1e21_V_per_m2": 9.22, "asymmetry": 0.2, "isotope": "17O", "quadrupole_coupling_size_MHz": 5.71, "highest_NQR_line_MHz": 1.7}}}, "structure": {"cell": {"a": 9.695, "b": 9.108, "c": 5.457, "beta": 102.73}, "sites": [["Li", "4e", 0.2467, 0.0037, 0.4675], ["Sc", "4e", 0.2486, 0.647, 0.4673], ["Ge", "4e", 0.0544, 0.1635, 0.8099], ["Ge", "4e", 0.4498, 0.1613, 0.249], ["O", "4e", 0.1089, 0.1898, 0.1397], ["O", "4e", 0.1336, 0.0052, 0.7383], ["O", "4e", 0.1319, 0.6675, 0.7531], ["O", "4e", 0.365, 0.6699, 0.1847], ["O", "4e", 0.3798, 0.2125, 0.509], ["O", "4e", 0.381, 0.5121, 0.6906]], "relaxed_in": "r²SCAN", "starting_structure": "a calculated one from the Materials Project"}, "ground_state": {"method": "r²SCAN", "program": "dft", "energy_above_hull_meV_per_atom": 1, "magnetic_order": "none"}, "notes_on_the_results": {"notes": ["Where the asymmetry is near 1, Vzz's sign and axis say little."]}, "run_times": {"this_property": ["r²SCAN single point with electric field gradients (40 atoms, 84 k-points): 21 s on 16 vCPUs (AMD EPYC)."]}}